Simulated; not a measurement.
{"formula": "CoTaNbO6", "space_group": "P4_2nm", "property": "band gap and magnetic moments under pressure", "method": {"name": "r²SCAN+U (U = 2.3 eV on Co), from cells of slightly less and more volume with the shape and atoms relaxed, at 0 K", "program": "dft", "known_error": "In our tests of r²SCAN on nine mostly stiff crystals without moments, the gap's dE/d ln V was on average 1.0 eV from the measured one and its dE/dP 7 meV per GPa, though a soft crystal's error per GPa can be many times that, and those tests say nothing of a magnet's slopes."}, "notes": ["The slopes leave out spin–orbit coupling, which can change them.", "The remaining notes are on the crystal's structure and ground state.", "In our tests on oxides, the gap in r²SCAN with a U missed measured ones by 0.5 eV on average, and was about as often too wide as too narrow.", "r²SCAN+U can choose the wrong magnetic order, or give one to a crystal that really has none."], "caution": "Some of these results are doubtful; see the notes after them.", "structure": {"cell": {"a": 4.751, "c": 9.152}, "sites": [["Co", "2a", 0, 0, 0], ["Ta", "2a", 0, 0, 0.3314], ["Nb", "2a", 0, 0, 0.6694], ["O", "4c", 0.1889, 0.1889, 0.4997], ["O", "4c", 0.2042, 0.2042, 0.1765], ["O", "4c", 0.2047, 0.2047, 0.8236]], "relaxed_in": "r²SCAN+U (U = 2.3 eV on Co)", "starting_structure": "a calculated one from the Alexandria database"}, "values": {"gap_slope_with_pressure_meV_per_GPa": -7.5, "gap_slope_with_log_volume_eV": 1.5, "least_direct_gap_slope_with_log_volume_eV": 0.85, "log_moment_slope_with_log_volume": 0.08, "hydrostatic_bulk_modulus_GPa": 200}, "ground_state": {"method": "r²SCAN+U", "program": "dft", "energy_above_hull_meV_per_atom": 12, "band_gap_eV": 2.71, "band_gap_with_spin_orbit_eV": 2.69, "magnetic_order": "antiferromagnetic"}, "notes_on_the_results": {"notes": ["With 2% less and more volume (steps of 0.02 in ln V), and the shape and atoms relaxed, in the same magnetic order, the pressure changes by +4.19 and −3.81 GPa, which is a bulk modulus of 200 GPa. Each 1% of volume changes a by 0.39% and c by 0.22%.", "The r²SCAN+U gap changes by −32 meV when squeezed and by +28 meV when stretched, so dE/d ln V is 1.50 eV and dE/dP is −7.5 meV per GPa.", "The least direct gap changes by −18 meV when squeezed and by +16 meV when stretched, so its dE/d ln V is 0.85 eV and its dE/dP is −4.2 meV per GPa.", "The integral of the spin density's size, which is 0.33 μB per atom, changes by −0.17% when squeezed and by +0.16% when stretched, so d ln m/d ln V is 0.08.", "Its elastic constants didn't settle whether the structure is mechanically stable, and these results are for it with its symmetry kept.", "A slope of under 1 eV in the volume is within the method's error, so even its sign is unsure."]}, "run_times": {"this_property": ["r²SCAN+U relaxation in a fixed cell, 7 runs (36 atoms, 90 k-points, spin-polarised): from 69 s (2 steps) to 4.1 min (9 steps) on 16 vCPUs (AMD EPYC), summing to 16 min.", "r²SCAN+U single point with band energies, 3 runs (36 atoms, 90 k-points, bands at 71 k-points, spin-polarised): 1.9 to 2.1 min each on 16 vCPUs (AMD EPYC), summing to 5.9 min.", "Together these used 5.8 vCPU-hours."]}}